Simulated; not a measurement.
{"formula": "YCo2NiB", "space_group": "P4/mmm", "property": "magnetic ground state among collinear orders", "method": {"name": "r²SCAN", "program": "dft", "known_error": "On metals of V to Ni other than oxides and halides in our tests, it told rightly whether a magnet has a net moment or is an antiferromagnet in 82 of 96, made strong magnets' net moments 14% too large on average, and gave moments to 13 of 22 that have no magnetic order. Its competing phases and elements may have used any of our builds. Put on one zero, their energies agreed within 0.13 meV per atom in nine of ten, but about one magnetic run in fifty ended in another state."}, "notes": ["The moments are spins alone, and a site's is that within a sphere whose radius is about 0.4 of its atom's shortest bond.", "r²SCAN puts the magnetic metals Cr, Fe and Co too low in energy beside many of their compounds, so one that has been made can seem unstable, most of all where that element is among its competing phases.", "Plain r²SCAN's moments in the antiferromagnetic metals that we tested were about right where the measured ones are large, but 1 to 2 μB too high where those are about 2 μB or less. Plain r²SCAN also gives moments, small or large, to many metals that have no magnetic order."], "caution": "Some of these results are doubtful; see the notes after them.", "values": {"magnetic_order": "antiferromagnetic", "kind_of_order_is_decided_in_this_method": true, "net_moment_μB_per_formula_unit": 0.0, "site_moments_μB": {"Co": [1.21, -1.21]}, "list_of_orders": [{"order": "the ground state's order (spins opposed in half of the Co–Co pairs at 2.84 Å and all at 4.01 Å)", "energy_meV_per_magnetic_atom": -64}, {"order": "spins opposed in all of the Co–Co pairs at 2.84 Å and none at 4.01 Å", "energy_meV_per_magnetic_atom": -64}, {"order": "spins opposed in half of the Co–Co pairs at 2.84 Å and 2/3 at 4.01 Å", "energy_meV_per_magnetic_atom": -41}, {"order": "spins opposed in half of the Co–Co pairs at 2.84 Å and 1/3 at 4.01 Å", "energy_meV_per_magnetic_atom": -31}, {"order": "parallel spins", "energy_meV_per_magnetic_atom": 0}]}, "structure": {"cell": {"a": 3.982, "c": 3.974}, "sites": [["Y", "1a", 0, 0, 0], ["Co", "2e", 0, 0.5, 0.5], ["Ni", "1c", 0.5, 0.5, 0], ["B", "1d", 0.5, 0.5, 0.5]], "relaxed_in": "r²SCAN", "starting_structure": "a calculated one from the Alexandria database"}, "ground_state": {"method": "r²SCAN", "program": "dft", "energy_above_hull_meV_per_atom": 117}, "notes_on_the_results": {"notes": ["By their coarse meshes of k-points, the list's energies can be several meV off.", "Spins are opposed in half of the Co–Co pairs at 2.82 Å and in all at 3.98 Å. The spins form alternating (111) layers, 2.3 Å apart.", "This is the lowest state found from ten collinear starts. The list's distances and energies, per Co, are from rougher runs with fewer k-points, on the structure relaxed from parallel spins. With the two compared states relaxed and with the full k-points, this state lies 72 meV per Co below parallel spins. The list leaves out further states, from −31 up.", "In its magnetic order, a distortion strains the crystal by up to 1.6%, which is averaged out in the structure that is given."]}}